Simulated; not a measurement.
{"formula": "NpTaO5", "space_group": "C2/c", "property": "magnetic ordering temperature, exchange couplings and magnons", "method": {"name": "r²SCAN+U (U = 1 eV on Np) fit to collinear orders' energies, with a classical Monte Carlo", "program": "The DFT code and UppASD 6.0.2", "known_error": "Our tests had too few crystals with such spins to give its error."}, "notes": ["These values belong to the calculated collinear order, which may well not be the real one, and another order would have others.", "The couplings are from the energies of collinear orders, with the relaxed crystal held. 20 runs were made, in cells of up to 28 atoms. The k-meshes have 30 to 63 points. The order's distortion, which is averaged out of the structure, is left out of these runs too. It lowers the calculated order, so the model can understate that order's stability and its ordering temperature.", "The Curie–Weiss temperature is much rougher than an ordering temperature, and can have the wrong sign where couplings compete.", "With the same couplings, quantum spins S would have mean-field and Curie–Weiss temperatures (S + 1)/S times as large as these classical ones.", "With a U the couplings and magnons may still be too strong. Classical spins order too low, which can hide that in the temperature.", "The remaining notes are on the crystal's structure and ground state.", "The ground state's moments on neptunium are the spins alone, without the orbital moments that spin–orbit coupling brings. The real moments on neptunium, and their order, may be quite different, or they may vanish.", "With spin–orbit coupling a gap in r²SCAN+U is usually too narrow, so it needn't be nearer the real one than the gap without.", "r²SCAN+U can choose the wrong magnetic order, or give one to a crystal that really has none."], "caution": "Some of these results are doubtful; see the notes after them.", "structure": {"cell": {"a": 8.785, "b": 6.477, "c": 7.615, "beta": 115.73}, "sites": [["Np", "4e", 0, 0.4607, 0.25], ["Ta", "4a", 0, 0, 0], ["O", "4e", 0, 0.0734, 0.25], ["O", "8f", 0.0122, 0.2965, 0.9679], ["O", "8f", 0.2461, 0.4715, 0.3687]], "relaxed_in": "r²SCAN+U (U = 1 eV on Np)", "starting_structure": "a calculated one from the Alexandria database"}, "values": {"neel_temperature_K": null}, "ground_state": {"method": "r²SCAN+U", "program": "dft", "energy_above_hull_meV_per_atom": 20, "magnetic_order": "antiferromagnetic"}, "notes_on_the_results": {"notes": ["Because of the f moments of Np, none of the figures below is given as a value.", "They are fitted to E = −Σ J e·e over pairs of unit vectors, so a positive J favours parallel spins. There are 7 couplings, out to 7.6 Å, which take in those of longer bonds. Of the couplings, 3 are too small to tell from none, and taken as none. The fit has no separate term for one bond within that reach, at 7.47 Å, so its coupling is either missing or taken in by others. The fit misses the energies by 0.19 meV per spin, where those energies span 5.6 meV per spin. So large a misfit could hide weak couplings that matter, so the results are rough. The spins are Np 2.0 μB, by the orders' net moments. Spin–orbit coupling is left out, and the functional describes the f moments of Np badly, so what follows may be far from the truth.", "The chief couplings in meV, each with the first atom's number of such neighbours and how their spins lie: Np–Np +1.13 (2 at 3.84 Å, parallel), +0.12 (4 at 5.46 Å, half opposed), +0.37 (2 at 5.77 Å, half opposed), −1.69 (2 at 7.08 Å, opposed).", "All of one atom's couplings add up to: Np +5.64 meV. In such a sum each counts as positive where it favours this order. In the model, parallel spins lie 2.8 meV per spin above this order, with the structure held.", "Cooled in UppASD, the model ends in a spiral or canted state, 0.19 meV per spin below this order. That gain is 6.3% of the cooled state's energy. In that state the Np–Np pairs at 5.46 Å that are opposed in this order have a mean cosine of +0.31, and the Np–Np pairs at 5.77 Å that are opposed in this order have a mean cosine of +0.71. The gain is under twice what the fit misses its own energies by, so it doesn't show which state is really lower.", "In a classical Monte Carlo (UppASD) the cooled state orders at 13 K, against 23 K in mean field. That state isn't the collinear order that was calculated. The Curie–Weiss temperature is +0.47 K for these classical spins.", "The remaining notes are on the crystal's structure and ground state.", "An order of the f orbitals shifts atoms by up to 0.03 Å, which is averaged out in the structure that is given."]}, "run_times": {"this_property": ["r²SCAN+U single point, 18 runs (28 atoms, 30 k-points, spin-polarised): 31 s to 3.1 min each on 16 vCPUs, summing to 23 min.", "r²SCAN+U single point, 2 runs (14 atoms, 63 k-points, spin-polarised): 1.9 to 4.3 min each on 4 vCPUs (Intel Xeon).", "UppASD, classical Heisenberg Monte Carlo temperature scan with the model's ground state (4 spins and 20 couplings per cell, supercells of some thousands of spins): 23 s on 16 vCPUs (Intel Xeon).", "Together these used 6.7 vCPU-hours."]}}